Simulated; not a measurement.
{"formula": "MnTa2(P2O7)3", "space_group": "P2_1/c", "property": "effective masses", "method": {"name": "r²SCAN+U without spin–orbit coupling or phonons, as the bare bands' conductivity masses, averaged over each edge's carriers at 300 K", "program": "The DFT code and BoltzTraP2 26.3.1"}, "notes": ["A carrier's mass is the harmonic mean over directions.", "The distance to the next band is the least at one k-point, among the states within 0.1 eV of the edge.", "A density-of-states mass is that of one band with both spins which would hold as many carriers.", "Spin–orbit coupling on its heavy atoms can change the masses markedly.", "The moments are held in their order, which a real crystal may have lost at 300 K. Another order, even of nearly the same energy, can halve or double a heavy mass.", "Values are capped at 50 mₑ. A heavier mass is only rough, and the interpolation's noise can make it far too light.", "These masses can depend strongly on the U, and with the same U two codes differed by a quarter in one of our tests. Real carriers in such a crystal may hop as small polarons, which are left out.", "Coordinates of k are in the reciprocal axes of the conventional cell.", "The remaining notes are on the crystal's structure and ground state.", "In our tests on oxides of divalent Mn or Ni, the gap in r²SCAN with a U was mostly too narrow, by up to 1.8 eV.", "With spin–orbit coupling a gap in r²SCAN+U is usually too narrow, so it needn't be nearer the real one than the gap without.", "r²SCAN+U can choose the wrong magnetic order, or give one to a crystal that really has none."], "caution": "Some of these results are doubtful; see the notes after them.", "values": {"electron_mass_mₑ": 6.7, "electron_masses_by_direction_mₑ": {"along b": 3.4, "at 17° from the normal to the ab plane": 8.5, "at 17° from a": 31}, "electron_density_of_states_mass_mₑ": 4.8, "effective_density_of_conduction_states_at_300_K_per_cm3": 2.7e+20, "conduction_bottom_at": "Γ", "distance_to_the_next_conduction_band_of_its_spin_eV": 0.0, "distance_to_the_conduction_bottom_of_the_other_spin_eV": 0.03, "hole_mass_mₑ": 46, "hole_masses_by_direction_mₑ": {"along b": 18, "at 3° from a": "over 50", "at 3° from the normal to the ab plane": "over 50"}, "hole_density_of_states_mass_mₑ": 12, "effective_density_of_valence_states_at_300_K_per_cm3": 1.1e+21, "valence_top_at": "zone-boundary point k = (0.5, 0.5, 0)", "distance_to_the_next_valence_band_of_its_spin_eV": 0.0, "distance_to_the_valence_top_of_the_other_spin_eV": 2.26}, "structure": {"cell": {"a": 6.611, "b": 7.967, "c": 16.792, "beta": 112.7}, "sites": [["Mn", "2a", 0, 0, 0], ["Ta", "4e", 0.2961, 0.0217, 0.3335], ["P", "4e", 0.1835, 0.6023, 0.3372], ["P", "4e", 0.2081, 0.111, 0.5175], ["P", "4e", 0.4546, 0.6103, 0.6696], ["O", "2c", 0, 0, 0.5], ["O", "4e", 0.0025, 0.5732, 0.2465], ["O", "4e", 0.1515, 0.5036, 0.4054], ["O", "4e", 0.1814, 0.2224, 0.0499], ["O", "4e", 0.2078, 0.7067, 0.8533], ["O", "4e", 0.2321, 0.1096, 0.4296], ["O", "4e", 0.2778, 0.636, 0.5844], ["O", "4e", 0.3736, 0.5799, 0.7428], ["O", "4e", 0.3805, 0.2428, 0.304], ["O", "4e", 0.4016, 0.0128, 0.5827], ["O", "4e", 0.4037, 0.5543, 0.3251]], "relaxed_in": "r²SCAN+U (U = 1.7 eV on Mn)", "starting_structure": "a calculated one from the Materials Project"}, "ground_state": {"method": "r²SCAN+U", "program": "dft", "energy_above_hull_meV_per_atom": 0, "magnetic_order": "ferromagnetic", "kind_of_order_is_decided_in_this_method": false}, "notes_on_the_results": {"notes": ["Holes, whose edge lies at the zone-boundary point k = (0.5, 0.5, 0): 17.5 mₑ along b, 140 at 3° from a and 2200 at 3° from the normal to the ab plane, with a harmonic mean of 46.3. Their density-of-states mass, that of one band with both spins which would hold as many carriers as all their valleys do, is 12.3 mₑ. Two bands of one spin meet at the edge, to within 5 meV. The other spin's edge lies about 2.26 eV lower.", "The remaining notes are on the crystal's structure and ground state.", "The magnetic order is undecided, since the lowest states are too close to rank with confidence.", "The ground state's band edges weren't searched for again with spin–orbit coupling, so its gap with that may be too wide."], "on_the_method": {"known_error": "We have no test on magnets or on bands as narrow as its electrons' and holes', whose masses depend strongly on the functional and the U, and whose real carriers often hop as small polarons."}}, "run_times": {"this_property": ["r²SCAN+U single point with band energies, 7 runs (60 atoms, 48 k-points, spin-polarised): from 76 s (bands at 26 k-points) to 6.0 min (bands at 160 k-points) on 16 vCPUs (AMD EPYC), summing to 29 min.", "BoltzTraP2, band interpolation and Boltzmann transport (60 atoms, 24 bands, 241 irreducible k-points): 4 s on 4 vCPUs (AMD EPYC).", "Together these used 7.6 vCPU-hours."]}}